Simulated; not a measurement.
{"formula": "HfAl4C4", "space_group": "P-3m1", "property": "phonon-limited electrical resistivity", "method": {"name": "Harmonic phonons and their coupling to the electrons by linear response in r²SCAN, without spin–orbit coupling, and then the Boltzmann equation, whose result our own script scales to the converged plasma energy", "program": "dft", "known_error": "In our tests it gave 0.35 to 1.6 times the measured resistivities of 37 compounds, and typically 0.85 times."}, "notes": ["The mesh of phonons stands for a supercell 13 Å wide. The electrons' smearing of 0.4 eV, with which the phonons were calculated, can hide a weak charge-density wave. For the sums over the Fermi surface, the phonons and their coupling were interpolated onto a much denser mesh.", "The resistivity that is given without an axis is the inverse of the conductivity's mean over directions, the mean free path is a mean too, and the plasma energy a root mean square.", "In our tests on 20 superconductors, λ in r²SCAN was typically 1.5 times the value inferred from experiment."], "caution": "Some of these results are doubtful; see the notes after them.", "structure": {"cell": {"a": 3.326, "c": 21.924}, "sites": [["Hf", "2d", "1/3", "2/3", 0.0608], ["Al", "2c", 0, 0, 0.165], ["Al", "2c", 0, 0, 0.3514], ["Al", "2d", "1/3", "2/3", 0.5454], ["Al", "2d", "1/3", "2/3", 0.7322], ["C", "1a", 0, 0, 0], ["C", "1b", 0, 0, 0.5], ["C", "2c", 0, 0, 0.2531], ["C", "2d", "1/3", "2/3", 0.6328], ["C", "2d", "1/3", "2/3", 0.8768]], "relaxed_in": "r²SCAN", "starting_structure": "a calculated one from the Materials Cloud three-dimensional crystals database, as copied in the data set Massive Atomic Diversity"}, "values": {"resistivity_300K_microohm_cm": 110, "resistivity_by_axis_300K_microohm_cm": {"a": 74, "c": 1900}, "resistivity_rise_300K_percent_per_K": 0.47, "resistivity_77K_microohm_cm": 10, "resistivity_of_8nm_wire_along_best_of_three_axes_300K_microohm_cm": 110, "current_weighted_mean_free_path_300K_nm": 6.4, "drude_lifetime_300K_fs": 15, "electronic_thermal_conductivity_by_wiedemann_franz_300K_W_per_m_K": 6.7, "plasma_energy_eV": 1.7, "plasma_energy_by_axis_eV": {"a": 2.1, "c": 0.28}, "root_mean_square_fermi_speed_1e6_m_per_s": 0.39, "states_of_both_spins_at_fermi_level_per_eV_per_atom": 0.09, "electron_phonon_coupling_lambda": 0.26, "transport_electron_phonon_coupling": 0.36, "phonon_energy_below_which_half_of_the_transport_coupling_lies_meV": 42, "phonon_energy_below_which_half_of_the_resistivity_at_77K_lies_meV": 14}, "ground_state": {"method": "r²SCAN", "program": "dft", "energy_above_hull_meV_per_atom": 12, "magnetic_order": "none"}, "notes_on_the_results": {"notes": ["A separate calculation in PBEsol, with spin–orbit coupling, gave 58 μΩ cm at 300 K, so either value may be well off.", "The ground state is a semimetal, whose bands overlap by under 0.5 eV, so the values depend strongly on where the functional puts the bands' edges. Two such crystals that we compared with measurements got only about a third of their measured resistivities.", "The density of states is averaged over much less than 0.1 eV, and a mean over that range differs from it.", "In μΩ cm, the resistivity is 1207 times the transport coupling, λ_tr, over the square of the plasma energy in eV, times 0.79 for how fully 300 K excites the phonons, and times 0.94 for the rest: the current favours the states that scatter least, and the bands change within kT of the Fermi level. The rise with temperature and the value at 77 K are by Ziman's formula, which at 77 K lay 10 to 80% above the full Boltzmann equation in our tests.", "The wire is a square one along a, the best of three directions at right angles, whose walls scatter every electron diffusely. Wires in other directions may differ: in our two tests on cubic metals, they gave up to 7% more in NiAl, and about twice as much in ReO₃.", "The mean free path isn't scaled to the converged plasma energy, and its convergence with the mesh for the Fermi surface wasn't checked. With an eighth of the points on the mesh for the Fermi surface, the resistivity comes out within 1%, and changes by up to 4% along single directions, and the wire's differs by 1%. The full mesh's density of states is within 3% of the converged one. The phonons' own mesh wasn't refined. At q = (0, 0, 0.5) and q = (0.5, 0, 0.5) in the reciprocal axes of the cell that is given, where a distortion would double the primitive cell, the phonons are merely interpolated, so an instability there could be missed."]}, "run_times": {"this_property": ["r²SCAN single point (18 atoms, 98 k-points): 12 s on 4 vCPUs (Intel Xeon).", "r²SCAN single point (18 atoms, 450 k-points): 10 s on 16 vCPUs (Intel Xeon).", "r²SCAN relaxation (18 atoms, 225 k-points, 4 steps): 12 s on 16 vCPUs (AMD EPYC).", "r²SCAN DFPT electron–phonon coupling with its ground state, Boltzmann resistivity and Eliashberg equations (18 atoms, 128 k-points, 16-point q-mesh, 3,456-point fine k- and q-mesh): 56 min on 60 vCPUs (Intel Xeon).", "Together these used 57 vCPU-hours."]}}